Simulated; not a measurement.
{"formula": "FeNi9Pt2", "space_group": "P4/mmm", "property": "magnetic ground state among collinear orders", "method": {"name": "r²SCAN", "program": "dft", "known_error": "On metals of V to Ni other than oxides and halides in our tests, it told rightly whether a magnet has a net moment or is an antiferromagnet in 82 of 96, made strong magnets' net moments 14% too large on average, and gave moments to 13 of 22 that have no magnetic order. Its competing phases and elements may have used any of our builds. Put on one zero, their energies agreed within 0.13 meV per atom in nine of ten, but about one magnetic run in fifty ended in another state."}, "notes": ["The moments are spins alone, and a site's is that within a sphere whose radius is about 0.4 of its atom's shortest bond.", "A label such as Ni1 counts that element's sites, in the structure's order.", "The values with spin–orbit coupling rest on a further run, with no atom moved and the spins started along c. All the others leave it out.", "Moments that are too large can reverse the polarisation's sign, as they do in iron.", "r²SCAN puts the magnetic metals Cr, Fe and Co too low in energy beside many of their compounds, so one that has been made can seem unstable, most of all where that element is among its competing phases.", "In our tests r²SCAN made most magnetic metals' net moments too large, a few by over half. A weak moment can be several times too large, and even a large one may not be real."], "caution": "Some of these results are doubtful; see the notes after them.", "values": {"magnetic_order": "ferromagnetic", "kind_of_order_is_decided_in_this_method": true, "net_moment_μB_per_formula_unit": 10.64, "magnetisation_T": 0.9, "site_moments_μB": {"Fe": 3.16, "Ni1": 0.82, "Ni2": 0.9, "Ni3": 0.84, "Ni4": 0.83, "Pt": 0.31}, "spin_polarisation_at_fermi_level_percent": -68, "with_spin_orbit": {"sizes_of_spin_moments_μB": {"Fe": 3.17, "Ni": 0.86, "Pt": 0.33}, "net_spin_moment_μB_per_formula_unit": 10.81}, "without_it_on_the_same_k_points": {"sizes_of_spin_moments_μB": {"Fe": 3.17, "Ni": 0.87, "Pt": 0.33}, "net_spin_moment_μB_per_formula_unit": 10.9}, "list_of_orders": [{"order": "parallel spins", "energy_meV_per_magnetic_atom": 0}, {"order": "spins opposed in none of the Fe–Fe pairs at 3.59 Å, none at 5.08 Å and half at 10.73 Å", "energy_meV_per_magnetic_atom": 10.5}, {"order": "spins opposed in none of the Fe–Fe pairs at 3.59 Å, none at 5.08 Å and all at 10.73 Å", "energy_meV_per_magnetic_atom": 25}, {"order": "parallel spins on Fe with Ni2 opposed", "energy_meV_per_magnetic_atom": 46}, {"order": "spins opposed in all of the Fe–Fe pairs at 3.59 Å, none at 5.08 Å and all at 10.73 Å", "energy_meV_per_magnetic_atom": 69}]}, "structure": {"cell": {"a": 3.593, "c": 10.73}, "sites": [["Fe", "1a", 0, 0, 0], ["Ni", "1c", 0.5, 0.5, 0], ["Ni", "2e", 0, 0.5, 0.5], ["Ni", "2h", 0.5, 0.5, 0.3268], ["Ni", "4i", 0, 0.5, 0.1578], ["Pt", "2g", 0, 0, 0.3314]], "relaxed_in": "r²SCAN", "starting_structure": "a calculated one from the Alexandria database"}, "ground_state": {"method": "r²SCAN", "program": "dft", "energy_above_hull_meV_per_atom": 12}, "notes_on_the_results": {"notes": ["By their coarse meshes of k-points, the list's energies can be several meV off.", "The polarisation is averaged over about 0.1 eV, and is negative since it favours the minority spin.", "This is the lowest state found from ten collinear starts. The list's distances and energies, per Fe or Ni atom, are from rougher runs with fewer k-points, on the structure relaxed from parallel spins. With the two compared states relaxed and with the full k-points, the best other state of short period (spins opposed in none of the pairs at 3.59 Å, none at 5.08 Å and all at 10.73 Å) lies 23 meV per Fe or Ni atom higher. An order that turns over less often, as with two layers up and two down, or unevenly, as with one spin in four, lies closer to parallel spins, at +11.4 meV per Fe or Ni atom with the full k-points, but isn't counted as the best other state. The list leaves out further states, from +58 up."]}}